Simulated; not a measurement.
{"formula": "GaTe", "space_group": "P6_3/mmc", "property": "one free layer's structure and bands, and the energy to peel it off the crystal", "method": {"name": "r²SCAN+rVV10, with HSE06 for the gap that is marked so", "program": "dft", "known_error": "In our tests its exfoliation energies lay within the wide scatter of measurements for three crystals and 35% under the one measurement for a fourth, the gaps of 11 monolayers were on average a fifth narrower than tunnelling spectra give on a substrate (which itself narrows them), and the ionisation energies of three dichalcogenides were within 0.15 eV of the usual values on a substrate, so that with the narrow gaps their affinities came out 0.4 to 0.6 eV too large, while wide-gap BN's ionisation energy was 1.5 eV too small. Those tests were all without HSE06."}, "notes": ["Here k is in the reciprocal vectors of the layer's cell.", "The layer's other figures leave out spin–orbit coupling.", "The shortest contact between the crystal's layers is Te–Te.", "The layer was relaxed with about 14 Å of vacuum between its images, keeping its symmetry, and wasn't tested for distortions or unstable vibrations. Its cell is converged to about 0.3% by its stress, with any steps made between relaxations in fixed cells.", "The space group and the ground state are the bulk crystal's, as are the sizes of the errors in the later notes, though their warnings about the method hold for the layer too.", "The remaining notes are on the crystal's structure and ground state.", "Without spin–orbit coupling, a narrow gap in r²SCAN+rVV10 of a compound of Sb, Te, Hg or Tl can be too wide as well as too narrow."], "caution": "Some of these results are doubtful; see the notes after them.", "values": {"exfoliation_energy_meV_per_Å2": 14.5, "exfoliation_energy_meV_per_atom": 52, "layer_band_gap_eV": 1.84, "layer_gap_is_direct": false, "layer_least_direct_gap_eV": 2.36, "layer_valence_top_at": "a point near k = (0.07, 0.03)", "layer_conduction_bottom_at": "M", "layer_band_gap_hse06_eV": 2.24, "layer_band_gap_with_spin_orbit_eV": 1.7, "layer_ionisation_energy_eV": 5.53, "layer_electron_affinity_eV": 3.7, "layer_magnetic_order": "none", "layer_thickness_between_outermost_nuclei_Å": 4.94, "layer_strain_when_freed_percent": 0.0, "layer_spacing_in_the_crystal_Å": 8.49, "shortest_contact_between_layers_Å": 4.26}, "structure": {"free_layer": {"layer_group_in_its_standard_setting": "p-6m2", "cell": {"a": 4.068, "b": 4.068, "gamma": 120.0}, "columns": ["element", "x", "y", "height_Å"], "atoms": [["Ga", 0.6667, 0.3333, -1.213], ["Ga", 0.6667, 0.3333, 1.213], ["Te", 0.3333, 0.6667, -2.472], ["Te", 0.3333, 0.6667, 2.472]], "relaxed_in": "r²SCAN+rVV10"}, "bulk_crystal": {"cell": {"a": 4.068, "c": 16.987}, "sites": [["Ga", "4f", "1/3", "2/3", 0.1786], ["Te", "4f", "1/3", "2/3", 0.6044]], "relaxed_in": "r²SCAN+rVV10", "starting_structure": "a calculated one from the Materials Project"}}, "ground_state": {"method": "r²SCAN+rVV10", "program": "dft", "energy_above_hull_meV_per_atom": 0, "magnetic_order": "none"}, "notes_on_the_results": {"notes": ["Where the edges lie is less sure than the gap, since other valleys may come close.", "In HSE06, by the DFT code, at the same positions and without spin–orbit coupling, the layer's gap is 2.24 eV, indirect by 0.47 eV. The crystal's gap in HSE06 is 0.90 eV.", "In the DFT code's r²SCAN+rVV10, the layer's gap is 1.70 eV with spin–orbit coupling and 1.84 eV without."]}, "run_times": {"this_property": ["r²SCAN+rVV10 single point, 6 runs: from 7 s (4 atoms, 50 k-points, cell with vacuum) to 40 s (8 atoms, 192 k-points) on 4 vCPUs, summing to 1.7 min.", "r²SCAN+rVV10 single point (8 atoms, 192 k-points): 23 s on 16 vCPUs (AMD EPYC).", "r²SCAN+rVV10 relaxation in a fixed cell, 2 runs (4 atoms, 64 k-points, cell with vacuum): 30 s (3 steps) and 31 s (2 steps) on 4 vCPUs (Intel Xeon).", "r²SCAN+rVV10 single point with band energies, 4 runs (4 atoms, 36 k-points, cell with vacuum): from 21 s (bands at 47 k-points) to 22 s (bands at 43 k-points) on 4 vCPUs, summing to 85 s.", "HSE06 single point with band energies, 2 runs (bands at 1 k-point): 47 s (4 atoms, 72 k-points, cell with vacuum) and 55 s (8 atoms, 98 k-points) on 16 vCPUs (Intel Xeon).", "r²SCAN+rVV10+SOC single point with band energies (4 atoms, 50 k-points, bands at 11 k-points, cell with vacuum): 51 s on 4 vCPUs (Intel Xeon).", "r²SCAN+rVV10+SOC single point with band energies (4 atoms, 50 k-points, with a search for the band edges, cell with vacuum): 21 s on 16 vCPUs (AMD EPYC).", "Together these used 59 vCPU-minutes."]}}